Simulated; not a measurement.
{"material": "amorphous Ge₄₄Si₁₆Se₄₀", "family": "infrared chalcogenide glasses", "design": {"base": "Ge", "second": "Si", "second_percent": 16, "third": "Se", "third_percent": 40, "fourth": null, "fourth_percent": 0}, "nominal_atomic_percent": {"Ge": 44.0, "Se": 40.0, "Si": 16.0}, "method": "One cell of this glass, which learned potentials quenched from the melt and DFT then relaxed. One cell's values scatter about the glass's. The melts were cooled under a load, which was chosen to bring six trial glasses near their measured densities. So fast a quench leaves more disorder than a real glass has, and the composition may really crystallise or unmix. VASP then calculated the cells in r²SCAN+rVV10 at one k-point, without spin. A cell counts as relaxed if no force is over 0.15 eV/Å. A learned potential proposes how the ions follow a strain or a field, and directions in which it slides are pinned. That can leave one cell's modulus a fifth too high. The moduli are Voigt's averages, an upper bound. Neighbours are counted within 0.4 Å of the sum of their covalent radii but not across four-membered rings, and their means are over the atoms. The mean bond length averages each kind of bond's median. The formation energy is from the elements' crystals and molecules, whose runs had their own cutoff and k-meshes, with no correction. The electrons' responses are plain r²SCAN's. The spectrum is of independent electrons on a finer mesh, with the empty bands raised by HSE06's shift. Tauc's line is fitted where α is 100,000 to 400,000 per cm. The index is at 1550 nm, from that spectrum alone. The index leaves out the defects' absorption, below the Tauc gap or under 0.25 eV in r²SCAN. A nearly gapless cell's index can be a fifth from the others'.", "check_against_measurements": {"summary": "Against measurements on chalcogenide films and glasses, this method's mean error, and its root-mean-square error in a change, were: density 3% low and 4% (32 cases, and 1 with no value); Young's modulus 14% low and 20% (32 cases); index 7% high and 11% (18 cases); dielectric constant κ 4% high and 24% (8 cases, and 2 with no value); Tauc gap 22% low and 29% (27 cases). Over amorphous materials of all sorts, they were 1% high and 2% for 50 bond lengths, and 1% high and 13% for 53 coordination numbers. Between like materials the Tauc gap did no better than predicting no change. There were too few cases to judge dielectric constant κ. No formation energy or thermal conductivity was compared.", "properties": {"density": {"bar": "met", "least_change_taken_as_resolved": "10%"}, "Young's modulus": {"bar": "missed, with an error in a change of 20%, against a bar of 13% and 44% for predicting no change", "least_change_taken_as_resolved": "22%"}, "refractive index": {"bar": "missed, with an error in a change of 11%, against a bar of 3.5% and 22% for predicting no change", "least_change_taken_as_resolved": "13%"}, "mean bond length": {"bar": "missed, with an error in a change of 2.7% among films, against a bar of 2% and 22% for predicting no change", "least_change_taken_as_resolved": "4%"}, "mean coordination number": {"bar": "missed, with an error in a change of 13% (15% among films), against a bar of 10% and 69% for predicting no change", "least_change_taken_as_resolved": "17%"}}, "failed": {"Tauc gap, between like materials": "an error in a change of 29%, against a bar of 9% and 24% for predicting no change"}}, "atoms_in_the_cell": {"Ge": 44, "Se": 40, "Si": 16}, "density_g_per_cm3": 4.564, "youngs_modulus_gpa": 51.52, "mean_coordination": 3.2, "mean_bond_length_angstrom": 2.431, "formation_energy_ev_per_atom": -0.084, "bulk_modulus_gpa": 33.851, "shear_modulus_gpa": 20.668, "failures": [], "structure_from_the_learned_potential": {"cubic_cell_side_angstrom": 13.585, "positions_angstrom": {"Ge": [[8.818, 10.704, 6.487], [13.347, 8.887, 0.436], [10.453, 3.792, 11.138], [3.069, 5.917, 7.612], [2.192, 10.483, 7.118], [2.553, 6.473, 12.362], [9.752, 1.715, 12.133], [0.274, 5.657, 11.496], [3.6, 10.154, 0.311], [10.64, 10.711, 4.864], [3.516, 3.751, 6.165], [7.622, 5.731, 2.2], [11.558, 0.216, 12.836], [12.527, 7.826, 11.88], [12.634, 3.908, 9.985], [10.491, 2.157, 7.232], [5.128, 6.154, 1.753], [10.776, 6.598, 7.542], [7.963, 2.297, 0.183], [8.602, 0.414, 10.443], [8.427, 8.114, 1.987], [7.753, 2.352, 4.645], [11.82, 4.316, 7.663], [2.083, 8.133, 0.552], [11.024, 13.039, 3.938], [9.319, 4.141, 1.351], [0.234, 0.762, 11.874], [2.407, 2.263, 8.375], [0.078, 1.676, 9.59], [6.061, 10.315, 1.071], [4.143, 8.224, 3.088], [5.746, 1.179, 3.828], [6.668, 2.029, 6.837], [1.734, 8.814, 9.045], [11.057, 3.508, 3.118], [13.55, 7.045, 4.101], [9.649, 10.632, 8.759], [3.494, 7.983, 10.619], [10.181, 8.594, 3.672], [10.768, 12.737, 1.4], [10.155, 1.772, 4.732], [8.39, 2.048, 8.597], [4.708, 4.968, 4.044], [11.47, 9.03, 8.204]], "Se": [[6.386, 8.385, 13.149], [7.267, 4.747, 4.447], [0.031, 3.837, 6.134], [4.983, 0.074, 12.637], [1.618, 12.402, 11.648], [4.526, 7.041, 5.246], [4.114, 4.984, 13.45], [13.258, 13.516, 4.675], [7.3, 12.506, 6.105], [7.123, 9.005, 6.54], [10.212, 7.327, 12.385], [1.359, 3.508, 2.931], [4.498, 1.36, 9.487], [8.127, 9.548, 10.265], [8.581, 6.192, 8.479], [1.6, 2.542, 12.861], [12.035, 7.752, 2.204], [4.709, 7.386, 8.688], [12.904, 5.236, 0.199], [1.52, 12.676, 7.83], [6.756, 9.44, 3.174], [1.997, 6.851, 2.544], [13.452, 11.127, 1.22], [6.608, 4.369, 11.0], [2.914, 4.39, 9.762], [10.53, 6.634, 5.126], [4.916, 11.45, 8.829], [12.09, 1.933, 1.537], [9.727, 10.607, 0.784], [4.615, 1.02, 5.954], [3.983, 10.725, 5.525], [11.414, 11.807, 11.531], [8.442, 0.169, 1.598], [4.726, 2.391, 2.052], [13.065, 9.449, 10.032], [0.742, 9.8, 5.352], [0.896, 6.905, 7.937], [2.195, 13.536, 1.683], [5.729, 4.234, 7.405], [5.431, 12.582, 2.892]], "Si": [[7.015, 12.699, 11.823], [13.126, 4.588, 3.982], [6.267, 10.847, 10.596], [10.567, 5.158, 13.083], [1.859, 11.828, 0.244], [12.428, 10.431, 6.427], [4.429, 0.264, 1.283], [13.037, 12.699, 6.829], [5.037, 3.542, 9.537], [7.857, 11.869, 0.299], [5.834, 10.867, 6.821], [8.546, 4.213, 9.683], [10.454, 12.697, 9.681], [4.798, 9.524, 11.887], [11.883, 0.501, 8.335], [0.284, 3.186, 0.979]]}}, "structure_relaxed_by_dft": {"cubic_cell_side_angstrom": 13.528, "positions_angstrom": {"Ge": [[8.872, 10.64, 6.494], [12.924, 8.853, 0.226], [10.448, 3.735, 11.138], [3.133, 5.935, 7.55], [2.311, 10.471, 6.993], [2.334, 6.513, 12.131], [9.736, 1.656, 12.131], [13.498, 5.92, 11.355], [3.508, 10.029, 0.365], [10.633, 10.648, 4.802], [3.583, 3.743, 6.162], [7.551, 5.636, 2.058], [11.541, 0.178, 12.845], [11.715, 7.982, 11.504], [12.662, 3.88, 10.029], [10.498, 2.132, 7.254], [5.037, 6.075, 1.6], [10.866, 6.607, 7.63], [7.907, 2.142, 0.24], [8.554, 0.399, 10.407], [8.299, 8.055, 1.944], [7.759, 2.355, 4.616], [11.828, 4.283, 7.713], [1.769, 8.142, 0.345], [11.014, 12.992, 3.946], [9.282, 3.948, 1.432], [0.228, 0.728, 11.884], [2.437, 2.156, 8.264], [0.142, 1.633, 9.606], [6.018, 10.259, 1.03], [4.094, 8.181, 2.814], [5.774, 1.185, 3.753], [6.67, 2.06, 6.817], [1.825, 8.903, 8.885], [11.051, 3.457, 3.182], [13.417, 7.115, 4.098], [9.7, 10.533, 8.763], [3.465, 8.002, 10.478], [10.068, 8.528, 3.643], [10.825, 12.639, 1.451], [10.148, 1.729, 4.762], [8.377, 2.073, 8.601], [4.609, 4.931, 4.006], [11.651, 9.047, 8.218]], "Se": [[6.275, 8.224, 13.076], [7.246, 4.748, 4.34], [0.104, 3.88, 6.155], [4.883, 13.452, 12.535], [1.573, 12.261, 11.695], [4.365, 7.091, 5.024], [3.827, 4.962, 13.304], [13.236, 0.004, 4.705], [7.369, 12.482, 6.169], [7.172, 8.946, 6.547], [9.719, 7.029, 12.744], [1.397, 3.527, 2.985], [4.594, 1.386, 9.437], [8.134, 9.474, 10.286], [8.659, 6.274, 8.63], [1.637, 2.486, 12.823], [11.832, 7.612, 2.173], [4.839, 7.257, 8.714], [12.867, 5.254, 0.188], [1.632, 12.664, 7.728], [6.642, 9.429, 3.171], [1.853, 6.952, 2.374], [13.352, 10.964, 1.379], [6.594, 4.413, 11.001], [2.88, 4.355, 9.642], [10.567, 6.645, 5.203], [4.937, 11.387, 8.804], [12.113, 1.945, 1.542], [9.726, 10.512, 0.882], [4.65, 1.02, 5.878], [4.1, 10.706, 5.436], [11.34, 11.689, 11.53], [8.441, 0.091, 1.677], [4.742, 2.391, 1.965], [13.348, 9.821, 9.794], [0.82, 9.813, 5.24], [0.964, 6.96, 7.835], [2.149, 13.485, 1.731], [5.782, 4.289, 7.356], [5.386, 12.536, 2.846]], "Si": [[7.005, 12.623, 11.811], [13.101, 4.631, 4.002], [6.266, 10.777, 10.596], [10.524, 4.99, 13.168], [1.785, 11.72, 0.369], [12.44, 10.378, 6.334], [4.373, 0.261, 1.233], [13.049, 12.628, 6.825], [5.04, 3.581, 9.498], [7.854, 11.772, 0.349], [5.897, 10.817, 6.805], [8.54, 4.238, 9.714], [10.429, 12.62, 9.68], [4.737, 9.465, 11.852], [11.871, 0.462, 8.362], [0.349, 3.237, 0.988]]}}, "run_times": ["melt and quench on a learned NEP in LAMMPS, and an anneal on PET-MAD-S 1.6, 6 runs (100 atoms): 1,287 to 1,523 s each on 4 vCPUs (AMD EPYC).", "r²SCAN+rVV10 relaxation in VASP, 6 runs (100 atoms): 479 to 1,240 s each on 16 vCPUs (AMD EPYC).", "r²SCAN response to a field in VASP, 4 runs (100 atoms): 2,576 to 3,291 s each on 16 vCPUs (AMD EPYC).", "r²SCAN+rVV10 force constants in VASP, 4 runs (100 atoms): 429 to 514 s each on 16 vCPUs (AMD EPYC, Intel Xeon).", "r²SCAN+rVV10 elastic constants in VASP, 6 runs (100 atoms): 554 to 1,421 s each on 16 vCPUs (AMD EPYC, Intel Xeon).", "HSE06 levels in VASP, 4 runs (100 atoms): 154 to 161 s each on 16 vCPUs (AMD EPYC).", "r²SCAN optical spectrum in VASP, 4 runs (100 atoms): 303 to 621 s each on 16 vCPUs (AMD EPYC, Intel Xeon)."]}